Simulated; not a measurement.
{"formula": "Zr2NiPdSn2", "space_group": "Pm", "property": "refractive index and optical absorption", "method": {"name": "r²SCAN by independent particles, moved to HSE06's gap, without excitons, local fields, phonons or spin–orbit coupling", "program": "dft", "known_error": "In our tests on 54 crystals with direct gaps over 1.2 eV, it missed the refractive index measured below the gap by 3% on average, while Abbe numbers were about a quarter too high, and absorption near the edge was often only half the measured."}, "notes": ["The onsets share the error of HSE06's gap. In our tests on eight compounds of Cr, Fe, Co or Ni without moments, HSE06's gap was always wider than the measured one, by 0.5 to 2.3 eV, about as much as it lay above plain r²SCAN's.", "The remaining notes are on the crystal's structure and ground state.", "In an intermetallic compound, boride, carbide or silicide of a transition metal, the gap in r²SCAN can be too wide as well as too narrow."], "values": {"refractive_index_at_long_wavelengths": 4.39, "electronic_permittivity": 19.3, "refractive_index_at_589_nm": 4.65, "refractive_index_at_589_nm_by_polarisation": {"perpendicular to the ab plane": 4.52, "along a": 4.69, "along b": 4.74}, "birefringence_at_long_wavelengths": 0.032, "birefringence_at_589_nm": 0.223, "abbe_number": null, "onset_of_direct_absorption_at_1_per_μm_eV": 1.12, "onset_above_band_gap_eV": 0.72, "onset_of_direct_absorption_at_10_per_μm_eV": 1.46, "direct_absorption_at_589_nm_per_μm": 44, "efficiency_of_an_ideal_solar_cell_0.5_μm_thick_by_direct_absorption_percent": 6.5}, "structure": {"cell": {"a": 7.651, "b": 4.408, "c": 14.629, "beta": 99.86}, "sites": [["Zr", "1a", 0, 0, 0], ["Zr", "1a", 0.2418, 0, 0.7486], ["Zr", "1a", 0.4896, 0, 0.4895], ["Zr", "1a", 0.7511, 0, 0.2488], ["Zr", "1b", 0.2361, 0.5, 0.2468], ["Zr", "1b", 0.4826, 0.5, 0.9946], ["Zr", "1b", 0.7398, 0.5, 0.7447], ["Zr", "1b", 0.9898, 0.5, 0.4891], ["Ni", "1a", 0.0559, 0, 0.1852], ["Ni", "1a", 0.3019, 0, 0.9342], ["Ni", "1a", 0.8049, 0, 0.43], ["Ni", "1b", 0.3021, 0.5, 0.4294], ["Pd", "1a", 0.5522, 0, 0.6812], ["Pd", "1b", 0.0531, 0.5, 0.682], ["Pd", "1b", 0.5551, 0.5, 0.1842], ["Pd", "1b", 0.8046, 0.5, 0.9346], ["Sn", "1a", 0.1186, 0, 0.3701], ["Sn", "1a", 0.3619, 0, 0.1207], ["Sn", "1a", 0.6102, 0, 0.8729], ["Sn", "1a", 0.8644, 0, 0.6132], ["Sn", "1b", 0.1211, 0.5, 0.8729], ["Sn", "1b", 0.3623, 0.5, 0.6129], ["Sn", "1b", 0.6169, 0.5, 0.3729], ["Sn", "1b", 0.8735, 0.5, 0.1239]], "relaxed_in": "r²SCAN", "starting_structure": "a calculated one from the Open Quantum Materials Database"}, "ground_state": {"method": "r²SCAN", "program": "dft", "energy_above_hull_meV_per_atom": 11, "magnetic_order": "none"}, "notes_on_the_results": {"notes": ["Every transition is moved up by 0.05 eV, which makes the least direct gap 0.51 eV, as in HSE06. The band gap in HSE06 is 0.41 eV, and without phonons nothing is absorbed between the two.", "The transition across r²SCAN's least direct gap, at Γ, is weak: its Kane energy 2|p|²/m is 0.02 eV, as a mean over polarisations. That is summed over the 2 transitions within about 0.03 eV of the lowest. The first transition at that point whose mean Kane energy is 1 eV or more lies 1.64 eV higher.", "Direct absorption that is under 1 per μm, but can still matter in a thick piece, begins at the least direct gap of 0.51 eV.", "The polarisations' onsets lie close together: their spread, from where one reaches 1 per μm to where all do, is 0.07 eV.", "Up to 8 eV, the mean ε₂, smoothed by 0.1 eV, has peaks of 21 at 1.8 eV, 24 at 3.0 eV and 13 at 5.1 eV.", "Light of 589 nm lies above the direct gap, so the index there is the real part of a complex one, which we haven't tested and which can change fast with the wavelength. The mean index doesn't rise from 656 nm to 486, where it is 4.90 and 4.43, so it has no Abbe number.", "Sunlight (AM1.5G) offers 66.9 mA/cm² above the band gap of 0.41 eV, of which a film 500 nm thick on a mirror, with no reflection at its front, absorbs 46.0 by direct transitions. With only the radiative loss of a perfect absorber with that gap, a film's efficiency would be 6.5%."]}, "run_times": {"this_property": ["HSE06 single point with band energies (24 atoms, 32 k-points, bands at 3 k-points): 69 s on 32 vCPUs (AMD EPYC).", "r²SCAN single point with independent-particle optics (24 atoms, 64 k-points, 349 bands, k·p interpolation between the k-points): 2.3 min on 16 vCPUs (AMD EPYC).", "r²SCAN single point with independent-particle optics (24 atoms, 64 k-points, 1 k-point for the optics, 110 empty bands): 2.0 min on 16 vCPUs (AMD EPYC).", "Together these used 1.8 vCPU-hours."]}}